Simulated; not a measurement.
{"formula": "Ti3NiIr2GaAl2", "space_group": "Amm2", "property": "surface energy and work function", "of": {"face": "(0 1 1)", "terminations": ["TiNiAl, with Al at 1.64 Å beneath it as cut", "Ga, with Ir at 0.40 Å beneath it as cut"]}, "method": {"name": "r²SCAN on a slab", "program": "dft", "known_error": "In our r²SCAN tests, work functions were 0.2 eV too low on average and up to 0.7 (37 faces of 16 crystals), and five elements' mean surface energies within 21% of measurement; compounds' are untested."}, "notes": ["The slab has no spin, so any moment that Ni would take up at the face is left out.", "The surface stress is rough: in our test on one face of a metal, it went from 0.8 to 1.9 N/m with the mesh and the thickness.", "The cut breaks 9.4 Ni–Ga (2.42 Å), 9.4 Ti–Al (2.89 Å), 9.4 Ti–Ga (2.85 Å), 9.4 Ti–Ir (2.68 Å), 4.7 Ir–Al (2.63 Å) and 4.7 Ti–Ni (2.73 Å) bonds per nm², for the two new faces together.", "The slab's two sides differ, so its energy and stress are their means, and any pair of numbers is in the order of the terminations.", "The slab is bare and stoichiometric. A learned potential (PET-OMat) chose its cut and starting positions, from which r²SCAN relaxed it, with its middle held. A reconstruction may have been missed, and no other thickness was tried.", "The values leave out spin–orbit coupling."], "structure": {"cell": {"a": 3.013, "b": 12.26, "c": 7.134}, "sites": [["Ti", "2a", 0, 0, 0], ["Ti", "4d", 0, 0.1929, 0.4121], ["Ni", "2a", 0, 0, 0.6044], ["Ir", "4e", 0.5, 0.1691, 0.1038], ["Ga", "2b", 0.5, 0, 0.3383], ["Al", "4e", 0.5, 0.1313, 0.7408]], "relaxed_in": "r²SCAN", "starting_structure": "a calculated one from the Open Quantum Materials Database", "slab": {"atoms": 27, "thickness_A": 18.5, "surface_cell": {"a": 3.01, "b": 7.09, "gamma": 90.0}}}, "values": {"mean_surface_energy_J_per_m2": 2.36, "work_function_eV": [4.51, 4.69], "mean_tensile_surface_stress_averaged_over_directions_N_per_m": 2.3, "outer_atoms_move_out_from_slab_middle_A": [{"Ti": -0.16, "Ni": -0.18, "Al": 0.17}, {"Ga": 0.06}]}, "ground_state": {"method": "r²SCAN", "program": "dft", "energy_above_hull_meV_per_atom": 12, "magnetic_order": "none"}, "notes_on_the_results": {"notes": ["Another cut of this face gives 2.36 J/m², as the mean of its two sides."]}, "run_times": {"this_property": ["The learned potential PET-OMat, first guess at the structure, which DFT may not use (9 atoms): 8 s on 4 vCPUs (AMD EPYC).", "The learned potential PET-OMat, screening and relaxations of candidate slabs, 3 runs (at most 112 atoms): from 67 s (1 face) to 4.1 min (12 faces) on 16 vCPUs, summing to 6.6 min.", "r²SCAN relaxation in a fixed cell, 5 runs (cell with vacuum): from 41 s (27 atoms, 72 k-points, 5 steps) to 95 s (54 atoms, 36 k-points, 5 steps) on 16 vCPUs, summing to 6.0 min.", "r²SCAN single point, 10 runs: from 17 s (9 atoms, 1,584 k-points) to 2.6 min (54 atoms, 72 k-points, cell with vacuum) on 16 vCPUs, summing to 11 min.", "Together these used 6.4 vCPU-hours.", "These runs were for 5 cuts of its faces together."]}}